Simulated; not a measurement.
{"formula": "CaO2", "space_group": "C2/c", "property": "Bader charges", "method": {"name": "r²SCAN, with Bader's analysis of the density", "program": "our DFT code", "known_error": "In our tests on over 100 crystals, our DFT code's and VASP's mean charges of an element differed by 0.01 e in the median, and by about 0.3 e at most, in perchlorates, where our DFT code's match a calculation with all the electrons."}, "notes": ["A Bader charge is not an oxidation state: in a salt it's usually smaller, and in an alloy it also counts how the atoms share the space.", "Our own script averages the atoms' charges, and gives any maximum of the density on a bond between two like atoms of a non-metal or metalloid to those atoms.", "The remaining notes are on the crystal's structure and ground state.", "The gap in r²SCAN is typically 20 to 30% too narrow, by our tests."], "values": {"mean_charges_e": {"Ca": 1.6, "O": -0.8}, "mean_basin_volumes_Å3": {"Ca": 11.4, "O": 13.3}}, "structure": {"cell": {"a": 6.768, "b": 3.636, "c": 6.995, "beta": 118.15}, "sites": [["Ca", "4e", 0, 0.1422, 0.25], ["O", "8f", 0.2434, 0.1434, 0.0879]], "relaxed_in": "r²SCAN", "starting_structure": "a calculated one from the Open Quantum Materials Database"}, "ground_state": {"method": "r²SCAN", "program": "our DFT code", "energy_above_hull_meV_per_atom": 0, "magnetic_order": "none"}, "run_times": {"this_property": ["Our DFT code, r²SCAN single point with Bader charges (6 atoms, 480 k-points): 5 s on 4 vCPUs (AMD EPYC)."]}}